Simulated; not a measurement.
{"title": "On InF₃(01-12), one In atom takes 2 N₂H₄", "sort": "ligand addition", "process": "A model of a step in thermal atomic layer etching. Materials and reagents are varied systematically, so this pair needn't be a known or workable etch.", "surface": "InF₃(01-12). The reacting atom is one of the top In atoms, chosen for its low coordination. It starts with 6 F as neighbours, of which no F is terminal.", "notation": "Each energy is that of its equation's right side less the left, so it's negative where energy is released. What isn't in square brackets is a gas.", "series": [{"series": "On fluorides and fluorinated surfaces, a metal atom takes 2 N₂H₄", "what_changes": "the surface", "here": "InF₃(01-12)"}, {"series": "On InF₃(01-12), one In atom takes 2 of a neutral base", "what_changes": "the ligand", "here": "N₂H₄"}, {"series": "On InF₃(01-12), one In atom takes one N₂H₄ after another", "what_changes": "their number", "here": 2}], "method": {"slab": "The slab was cut from the crystal, at r²SCAN+rVV10's lattice, as a stoichiometric and nonpolar one whose ending the learned potential PET-MAD chose. Both its sides were relaxed in r²SCAN+rVV10 before its lowest atoms were held. As it relaxed, the face rebuilt itself, so that its top octahedra share edges in pairs, and none has a terminal F. For this record DFT relaxed all but the 24 held atoms of the slab's 96 (In₂₄F₇₂), in a periodic cell of 11.46 by 11.74 Å at 61° (1.17 nm²) that is 30 Å high.", "dft": "Plane-wave PAW DFT in our DFT code, with a cutoff of 570 eV (around which the plane waves fade out), the Γ point alone, Gaussian smearing of 0.02 eV and a dipole correction. Each gas is one molecule in a box, at the same cutoff. Structures were converged on r²SCAN+rVV10's own forces, to 0.03 eV/Å unless a doubt says otherwise, by our optimiser, in which a learned potential only chooses the next point. Each energy is then a single point with a search for lower electronic states, magnetic ones included. The values in HSE06-D3(BJ), rev-vdW-DF2, RPBE and ωB97M-V are such single points on r²SCAN+rVV10's structures, and not those methods' own minima or saddles. RPBE has no dispersion term, so can put a state that dispersion binds, as it does a large adsorbed molecule, far too high.", "search": "Each changed surface was searched with the potential PET-MAD-S 1.6, learned from r²SCAN without spin, with D3(BJ) added, in 144 to 768 relaxations from random starts, short hot dynamics, ligands placed anew and hops of anions. Only forms in which every ligand is whole and bonded to the reacting atom, and no other metal atom has moved by over 1.6 Å, were counted. Those counts include a deeper search, from new starts and with more moves of anions, for the surface with 2 N₂H₄ on its In atom and the surface without its In atom and 3 F. The vacancy was also searched without the limit on moves, which found nothing over 0.1 eV below the given form. More starts were then made from these states' forms and their relatives' (with other ligands, or more or fewer, on this slab or a like one), and most were first relaxed and ranked with a second learned potential. Such a start led DFT to the given form of [the surface with 1 N₂H₄ on its In atom] and [the surface without its In atom and 3 F]. This record's counts and times leave out that ranking, and the starts that weren't kept. Molecules' shapes and spins were searched with the learned potential OrbMol-v2. DFT relaxed the lowest one or few of each, and its own lowest is given. A lower form may exist.", "crystal": "The bulk crystal is InF₃ in the space group R-3c, relaxed in r²SCAN+rVV10, with a 5×5×5 mesh of k-points."}, "known_errors": ["This sort of step hasn't been checked against measurements on surfaces.", "A search with twice the effort and another seed led DFT to a form of one of the changed surfaces over 0.1 eV lower in 11 of 46 repeated cases (by up to 1.33 eV). Those repeats were made without any deeper search. On halides, slabs with 1.5 to 2.1 times the atoms changed 12 cases' energies by 0.076 eV on average (2.1% of their mean size), and by at most 0.22. VASP, on the same structures and where it found the same total moments, changed 26 cases' energies by 0.035 eV on average (1.3% of their mean size), and by at most 0.18. A finer k-mesh changed 24 cases' energies by 0.007 eV on average (0.2% of their mean size), and by at most 0.08.", "With two or more ligands on the atom, one search alone can miss a far lower form. ", "Molecules and crystals passed our check of the changes between like cases, against measured or tabulated enthalpies, which include the vibrations that these energies lack. r²SCAN+rVV10's mean errors, with their shares of the enthalpies' mean size, were 0.17 eV (5%) for 19 sublimations of halides, 0.10 eV (9%) for 13 gaseous dimers and adducts, 0.31 eV (33%) for 9 gas reactions that each exchange two to four F for Cl (half of it from InF₃ alone) and 0.33 eV (35%) for 4 reactions that form gaseous acetylacetonates. In the first two groups its values mostly lie above the enthalpies. On r²SCAN+rVV10's structures the four shares were 4, 8, 50 and 52% in HSE06-D3(BJ); 11, 10, 39 and 46% in rev-vdW-DF2; 43, 42, 41 and 53% in RPBE; 4, 5, 35 and 24% in ωB97M-V.", "Energies are electronic ones, extrapolated to no smearing, with no zero-point, thermal or entropy terms and no spin–orbit coupling. They hold for this slab and coverage, and the slab's size wasn't varied for this case.", "These are differences between minima. No barrier was calculated, nor any decomposition of the ligands, and each gas is the one written molecule, though some would condense or form larger ones."], "values": [{"quantity": "energy to take up the last ligand", "definition": "[the surface with 1 N₂H₄ on its In atom] + N₂H₄ → [the surface with 2 N₂H₄ on its In atom]", "eV": {"r²SCAN+rVV10": -1.1, "HSE06-D3(BJ)": -1.01, "rev-vdW-DF2": -1.13, "RPBE": -0.1, "ωB97M-V": -0.97}, "agreement": "The 4 methods with dispersion agree on the sign, and span 0.16 eV, or 15% of r²SCAN+rVV10's value. RPBE, without dispersion, has the same sign as r²SCAN+rVV10."}, {"quantity": "energy for the atom to leave with its ligands", "definition": "[the surface with 2 N₂H₄ on its In atom] → [the surface without its In atom and 3 F] + InF₃(N₂H₄)₂", "eV": {"r²SCAN+rVV10": 4.92, "HSE06-D3(BJ)": 4.3, "rev-vdW-DF2": 4.07, "RPBE": 1.32, "ωB97M-V": 4.63}, "agreement": "The 4 methods with dispersion agree on the sign, and span 0.85 eV, or 17% of r²SCAN+rVV10's value. RPBE, without dispersion, has the same sign as r²SCAN+rVV10."}, {"quantity": "energy for the atom to leave as its plain halide", "definition": "[the starting surface] → [the surface without its In atom and 3 F] + InF₃", "eV": {"r²SCAN+rVV10": 4.86, "HSE06-D3(BJ)": 4.41, "rev-vdW-DF2": 3.85, "RPBE": 2.49, "ωB97M-V": 4.68}, "agreement": "The 4 methods with dispersion agree on the sign, and span 1.01 eV, or 21% of r²SCAN+rVV10's value. RPBE, without dispersion, has the same sign as r²SCAN+rVV10."}, {"quantity": "energy of the whole removal from this site", "definition": "[the starting surface] + 2 N₂H₄ → [the surface without its In atom and 3 F] + InF₃(N₂H₄)₂", "eV": {"r²SCAN+rVV10": 1.9, "HSE06-D3(BJ)": 1.67, "rev-vdW-DF2": 1.23, "RPBE": 0.49, "ωB97M-V": 1.86}, "agreement": "The 4 methods with dispersion agree on the sign, and span 0.67 eV, or 35% of r²SCAN+rVV10's value. RPBE, without dispersion, has the same sign as r²SCAN+rVV10."}, {"quantity": "energy of the whole removal from the bulk crystal", "definition": "[one In atom's share of the bulk crystal] + 2 N₂H₄ → InF₃(N₂H₄)₂", "eV": {"r²SCAN+rVV10": 0.72, "HSE06-D3(BJ)": 0.59, "rev-vdW-DF2": 0.32, "RPBE": -0.06, "ωB97M-V": 0.69}, "agreement": "The 4 methods with dispersion agree on the sign, and span 0.40 eV, or 56% of r²SCAN+rVV10's value. RPBE, without dispersion, has the opposite sign to r²SCAN+rVV10."}], "notes": ["In the search for the surface with 2 N₂H₄ on its In atom, the learned potential met a form 0.49 eV below its own lowest, in which a ligand was no longer bonded to the reacting atom, and which DFT didn't calculate. That form was passed over, so the state may be metastable.", "With 2 N₂H₄, 1 N₂H₄ lies under the surface, and no way there was calculated. So that state's energy isn't that of binding on top.", "With 2 N₂H₄, the In atom has moved 2.1 Å from its site, and is already partly removed."], "states": {"about": "All of these are r²SCAN+rVV10's, unless a key names another method. An atom's number is its place in the cell, and a bonded neighbour is any atom within about 1.3 times the sum of the covalent radii. A slab's gap and edges are those of the whole thin slab at its k-points, surface states and underside included, so they aren't the material's own. Where a molecule has no bound empty level, its LUMO is a state of its box. The dipole is the whole cell's, and is positive where its positive end is on top. Numbers differ from state to state. Positions are those of the reacting atom, its ligands and their bonded neighbours, or of the atoms around a vacancy, with the vacuum along +z.", "each": [{"state": "the starting surface", "formula": "In₂₄F₇₂", "bonded_neighbours_Å": {"In22": "F41 2.08, F42 2.08, F74 2.09, F86 2.09, F88 2.10, F91 2.13"}, "bonds_that_tie_it_to_the_surface_Å": {"In22": [2.08, 2.08, 2.09, 2.09, 2.1, 2.13]}, "bader_charges_e": {"In22": 2.23}, "gap_eV": {"r²SCAN+rVV10": 4.75, "HSE06-D3(BJ)": 6.19}, "band_edges_from_the_vacuum_eV": {"r²SCAN+rVV10": {"highest_filled": -9.62, "lowest_empty": -4.87}, "HSE06-D3(BJ)": {"highest_filled": -10.73, "lowest_empty": -4.55}}, "dipole_e_Å": -0.01, "positions_Å": "In22 2.01 -0.08 14.93; F41 0.46 1.10 15.64; F42 1.37 0.62 13.08; F74 3.32 1.38 15.64; F86 3.42 -1.03 13.72; F88 0.45 -1.48 14.90; F91 3.22 -1.28 16.20"}, {"state": "the surface with 1 N₂H₄ on its In atom", "formula": "In₂₄N₂H₄F₇₂", "other_starts_relaxed_by_dft_lie_higher_by_eV": [0.38, 0.42, 0.42, 0.43], "bonded_neighbours_Å": {"In22": "F86 2.07, F74 2.11, F42 2.11, F88 2.12, F41 2.15, F91 2.37, N97 2.32"}, "bonds_that_tie_it_to_the_surface_Å": {"In22": [2.07, 2.11, 2.11, 2.12, 2.15, 2.37]}, "ligands'_bonds_to_metal_atoms_Å": ["N₂H₄: N97–In22 2.32, N98–In23 2.33"], "rise_from_its_starting_place_Å": -0.02, "bader_charges_e": {"In22": 2.19, "N97": -0.74, "sum over the ligands": 0.25}, "gap_eV": {"r²SCAN+rVV10": 4.56, "HSE06-D3(BJ)": 5.76}, "dipole_e_Å": 0.74}, {"state": "the surface with 2 N₂H₄ on its In atom", "formula": "In₂₄N₄H₈F₇₂", "other_starts_relaxed_by_dft_lie_higher_by_eV": [0.07, 0.26, 0.83, 0.83, 0.96, 1.07], "bonded_neighbours_Å": {"In22": "F91 1.96, F41 2.11, F74 2.12, F89 2.18, N97 2.25, N103 2.45"}, "bonds_that_tie_it_to_the_surface_Å": {"In22": [2.11, 2.12, 2.18]}, "ligands'_bonds_to_metal_atoms_Å": ["N₂H₄: N97–In22 2.25, N98–In8 2.25", "N₂H₄: N103–In22 2.45, N104–In24 2.32"], "rise_from_its_starting_place_Å": 1.33, "bader_charges_e": {"In22": 2.08, "N97": -0.81, "N103": -0.76, "sum over the ligands": 0.54}, "gap_eV": {"r²SCAN+rVV10": 3.36, "HSE06-D3(BJ)": 4.47}, "band_edges_from_the_vacuum_eV": {"r²SCAN+rVV10": {"highest_filled": -8.25, "lowest_empty": -4.89}, "HSE06-D3(BJ)": {"highest_filled": -9.06, "lowest_empty": -4.59}}, "dipole_e_Å": -0.1, "positions_Å": "In8 1.20 -0.04 11.11; In22 1.64 1.44 16.27; In24 4.55 -2.45 14.81; F41 -0.40 1.70 15.81; F74 3.72 1.87 16.21; F89 1.57 3.61 16.41; F91 1.35 1.10 18.17; N97 1.95 1.16 14.05; N98 0.92 0.49 13.28; H99 2.78 0.55 13.96; H100 2.15 2.05 13.59; H101 0.67 -0.34 13.83; H102 0.08 1.08 13.30; N103 2.63 -0.77 16.66; N104 4.05 -1.08 16.61; H105 2.12 -1.50 16.17; H106 2.32 -0.76 17.63; H107 4.55 -0.21 16.44; H108 4.35 -1.44 17.52"}, {"state": "N₂H₄", "formula": "N₂H₄", "other_starts_relaxed_by_dft_lie_higher_by_eV": [0.12], "bader_charges_e": {"N1": -0.69}}, {"state": "the surface without its In atom and 3 F", "formula": "In₂₃F₆₉", "other_starts_relaxed_by_dft_lie_higher_by_eV": [0.22, 0.49, 0.71, 0.75], "bonded_neighbours_Å": {"F41": "In21 2.05, In8 2.10", "In21": "F40 1.93, F34 2.05, F41 2.05, F81 2.09, F69 2.09", "F40": "In21 1.93", "F84": "In9 2.07, In23 2.17", "F72": "In20 2.10, In17 2.14", "In23": "F59 2.07, F75 2.09, F68 2.10, F87 2.10, F74 2.15, F84 2.17", "F87": "In23 2.10, In9 2.14", "In9": "F84 2.07, F77 2.09, F82 2.10, F88 2.10, F43 2.10, F87 2.14"}, "gap_eV": {"r²SCAN+rVV10": 3.93, "HSE06-D3(BJ)": 5.39}, "dipole_e_Å": -0.36, "positions_Å": "In9 -5.19 -0.58 14.92; In21 -0.12 1.24 14.42; In23 -7.16 -3.26 14.96; F40 -0.06 1.31 16.34; F41 1.30 0.51 13.12; F72 3.00 3.24 15.85; F84 -6.94 -1.30 14.07; F87 -6.02 -2.05 16.24"}, {"state": "InF₃(N₂H₄)₂", "formula": "InN₄H₈F₃", "other_starts_relaxed_by_dft_lie_higher_by_eV": [0.04], "bonded_neighbours_Å": {"In1": "F2 1.99, F3 1.99, F4 1.99, N5 2.29, N11 2.29"}, "bader_charges_e": {"In1": 2.02, "F2": -0.78, "F3": -0.76, "F4": -0.76, "N5": -0.76, "N11": -0.76}, "homo_lumo_gap_eV": {"r²SCAN+rVV10": 5.54, "HSE06-D3(BJ)": 6.49}, "positions_Å": "In1 8.76 8.44 8.69; F2 9.63 7.25 7.35; F3 6.80 8.19 8.99; F4 9.91 9.78 9.60; N5 8.19 9.85 6.97; N6 6.84 10.31 7.09; H7 8.37 9.29 6.14; H8 8.81 10.65 6.96; H9 6.42 10.37 6.16; H10 6.34 9.60 7.63; N11 9.38 6.96 10.32; N12 9.91 7.63 11.47; H13 10.05 6.36 9.85; H14 8.59 6.40 10.61; H15 10.68 7.09 11.85; H16 10.27 8.53 11.14"}, {"state": "InF₃", "formula": "InF₃", "bonded_neighbours_Å": {"In1": "F4 1.92, F3 1.92, F2 1.92"}, "bader_charges_e": {"In1": 2.05, "F4": -0.68}}]}, "run_times": ["r²SCAN+rVV10 relaxation in our DFT code, with the learned potential PET-MAD choosing the steps, 23 runs (92 to 108 atoms): 27 to 262 s each on 16 vCPUs (AMD EPYC, AMD EPYC 9755, Intel Xeon).", "r²SCAN+rVV10 single point in our DFT code, with a search for lower electronic states, 23 runs (92 to 108 atoms): 34 to 158 s each on 16 vCPUs (AMD EPYC, AMD EPYC 9755, Intel Xeon, Intel Xeon 6975P-C).", "search for low forms with the learned potential PET-MAD and D3(BJ), 7 runs (92 to 108 atoms): 1,025 to 5,912 s each on 16 vCPUs (AMD EPYC, Intel Xeon).", "search for low forms with the learned potential PET-MAD and D3(BJ) (96 atoms): 1,426 s on 32 vCPUs (AMD EPYC).", "rev-vdW-DF2 single point in our DFT code, with a search for lower electronic states, 5 runs (92 to 108 atoms): 29 to 92 s each on 16 vCPUs (AMD EPYC, AMD EPYC 9755, Intel Xeon 6975P-C).", "RPBE single point in our DFT code, with a search for lower electronic states, 5 runs (92 to 108 atoms): 19 to 62 s each on 16 vCPUs (AMD EPYC, AMD EPYC 9755, Intel Xeon 6975P-C).", "HSE06-D3(BJ) single point in our DFT code, with a search for lower electronic states, 2 runs (92 to 96 atoms): 15 s each on one H200.", "ωB97M-V single point in our DFT code, with a search for lower electronic states, 2 runs (92 to 96 atoms): 20 to 52 s each on one H200.", "HSE06-D3(BJ) single point in our DFT code, with a search for lower electronic states, 3 runs (92 to 108 atoms): 12 to 22 s each on one H100.", "ωB97M-V single point in our DFT code, with a search for lower electronic states, 3 runs (92 to 108 atoms): 25 to 33 s each on one H100.", "search for a molecule's low forms with the learned potential OrbMol-v2, 3 runs (4 to 16 atoms): 19 to 71 s each on 8 vCPUs (AMD EPYC).", "r²SCAN+rVV10 relaxation of a molecule in our DFT code, with the learned potential OrbMol-v2 choosing the steps, 5 runs (4 to 16 atoms): 20 to 63 s each on 16 vCPUs (AMD EPYC, Intel Xeon).", "r²SCAN+rVV10 single point of a molecule in our DFT code, with a search for lower electronic states, 3 runs (4 to 6 atoms): 27 to 34 s each on 8 vCPUs (AMD EPYC).", "rev-vdW-DF2 single point of a molecule in our DFT code, with a search for lower electronic states, 2 runs (4 to 6 atoms): 21 to 45 s each on 8 vCPUs (AMD EPYC).", "RPBE single point of a molecule in our DFT code, with a search for lower electronic states, 2 runs (4 to 6 atoms): 11 to 24 s each on 8 vCPUs (AMD EPYC).", "HSE06-D3(BJ) single point of a molecule in our DFT code, with a search for lower electronic states, 2 runs (4 to 6 atoms): 21 to 23 s each on 8 vCPUs (AMD EPYC).", "ωB97M-V single point of a molecule in our DFT code, with a search for lower electronic states, 2 runs (4 to 6 atoms): 58 to 74 s each on 8 vCPUs (AMD EPYC).", "r²SCAN+rVV10 single point of a molecule in our DFT code, with a search for lower electronic states, 2 runs (16 atoms): 42 to 64 s each on 16 vCPUs (AMD EPYC, AMD EPYC 9755).", "rev-vdW-DF2 single point of a molecule in our DFT code, with a search for lower electronic states (16 atoms): 46 s on 16 vCPUs (Intel Xeon).", "RPBE single point of a molecule in our DFT code, with a search for lower electronic states (16 atoms): 27 s on 16 vCPUs (AMD EPYC).", "HSE06-D3(BJ) single point of a molecule in our DFT code, with a search for lower electronic states (16 atoms): 54 s on 16 vCPUs (Intel Xeon 6975P-C).", "ωB97M-V single point of a molecule in our DFT code, with a search for lower electronic states (16 atoms): 251 s on 16 vCPUs (AMD EPYC 9755).", "r²SCAN+rVV10 single point of the bulk crystal in our DFT code, with a search for lower electronic states (8 atoms): 4 s on 16 vCPUs (AMD EPYC).", "rev-vdW-DF2 single point of the bulk crystal in our DFT code, with a search for lower electronic states (8 atoms): 5 s on 16 vCPUs (AMD EPYC).", "RPBE single point of the bulk crystal in our DFT code, with a search for lower electronic states (8 atoms): 4 s on 16 vCPUs (AMD EPYC).", "HSE06-D3(BJ) single point of the bulk crystal in our DFT code, with a search for lower electronic states (8 atoms): 83 s on 16 vCPUs (AMD EPYC).", "ωB97M-V single point of the bulk crystal in our DFT code, with a search for lower electronic states (8 atoms): 22 s on one H200."]}